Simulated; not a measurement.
{"formula": "NiCO4", "space_group": "P2_1", "property": "refractive index and optical absorption", "method": {"name": "r²SCAN+U by independent particles, moved to HSE06's gap, without excitons, local fields, phonons or spin–orbit coupling", "program": "dft", "known_error": "We have no test on magnets, and in our tests on 54 other crystals with direct gaps over 1.2 eV, it missed the refractive index measured below the gap by 3% on average."}, "notes": ["In a magnet one shift for all transitions is crude, and those within an ion's own shell, which colour many such crystals, are missing.", "Local fields, which are strong in an O–O pair, would lower the index most along its bond, and can halve the birefringence.", "The onsets share the error of HSE06's gap. In our tests on 44 magnetic insulators of 3d metals, HSE06 missed the measured gap, mostly an edge of absorption, by 0.7 eV on average, and was usually too wide.", "Coordinates of k are in the reciprocal axes of the conventional cell.", "The remaining notes are on the crystal's structure and ground state.", "In our tests on oxides, the gap in r²SCAN with a U missed measured ones by 0.5 eV on average, and was about as often too wide as too narrow.", "r²SCAN+U can choose the wrong magnetic order, or give one to a crystal that really has none."], "caution": "The crystal's structure or ground state is in some doubt; see the notes after the results.", "structure": {"cell": {"a": 3.093, "b": 8.851, "c": 9.189, "beta": 90.71}, "sites": [["Ni", "2a", 0.109, 0, 0.3778], ["Ni", "2a", 0.1116, 0.8595, 0.8722], ["C", "2a", 0.3029, 0.3209, 0.4055], ["C", "2a", 0.3064, 0.5303, 0.9024], ["O", "2a", 0.0515, 0.7164, 0.2334], ["O", "2a", 0.1187, 0.2068, 0.4572], ["O", "2a", 0.1302, 0.6488, 0.946], ["O", "2a", 0.1356, 0.0982, 0.7537], ["O", "2a", 0.3783, 0.4195, 0.9931], ["O", "2a", 0.3791, 0.4373, 0.4884], ["O", "2a", 0.3902, 0.3306, 0.268], ["O", "2a", 0.391, 0.5068, 0.7654]], "relaxed_in": "r²SCAN+U (U = 2.4 eV on Ni)", "starting_structure": "a calculated one from the Alexandria database"}, "values": {"refractive_index_at_long_wavelengths": 1.73, "electronic_permittivity": 3.0, "refractive_index_at_589_nm": 1.76, "refractive_index_at_589_nm_by_polarisation": {"at 15° from a": 1.66, "at 15° from c": 1.78, "along b": 1.85}, "birefringence_at_long_wavelengths": 0.169, "birefringence_at_589_nm": 0.188, "abbe_number": 30, "onset_of_direct_absorption_at_1_per_μm_eV": 3.54, "onset_above_band_gap_eV": 0.06, "onset_of_direct_absorption_at_10_per_μm_eV": 5.17, "direct_absorption_at_589_nm_per_μm": 0, "efficiency_of_an_ideal_solar_cell_0.5_μm_thick_by_direct_absorption_percent": 1.1}, "ground_state": {"method": "r²SCAN+U", "program": "dft", "energy_above_hull_meV_per_atom": 106, "magnetic_order": "ferrimagnetic"}, "notes_on_the_results": {"notes": ["Every transition is moved up by 1.53 eV, which makes the least direct gap 3.52 eV, as in HSE06. The band gap in HSE06 is 3.48 eV, and without a phonon or the flip of a spin nothing is absorbed between the two.", "The transition across r²SCAN+U's least direct gap, at a point near k = (0.03, 0, 0.09), is weak: its Kane energy 2|p|²/m is 0.04 eV, as a mean over polarisations. That is summed over the 2 transitions within about 0.03 eV of the lowest. No transition at that point up to 3.0 eV higher has a mean Kane energy of 1 eV.", "The polarisations' onsets lie close together: their spread, from where one reaches 1 per μm to where all do, is 0.07 eV.", "Up to 11 eV, the mean ε₂, smoothed, has peaks of 0.57 at 3.7 eV and 3.3 at 9.2 eV.", "The remaining notes are on the crystal's structure and ground state.", "The crystal's relaxation began in space group P2_1/c with 24 atoms in the primitive cell, and didn't keep that symmetry.", "The crystal holds O₂ or O₃ units that are hardly reduced. They gain from oxygen's fitted energy without having reacted, so it looks more stable than it is."]}, "run_times": {"this_property": ["HSE06 single point with band energies (24 atoms, 45 k-points, bands at 11 k-points, spin-polarised): 3.0 min on 16 vCPUs (AMD EPYC).", "r²SCAN+U single point with independent-particle optics, 2 runs (24 atoms, 144 k-points, spin-polarised): 2.3 min (1 k-point for the optics, 52 empty bands) and 24 min (81 empty bands) on 16 vCPUs (AMD EPYC).", "Together these used 7.9 vCPU-hours."]}}